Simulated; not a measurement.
{"formula": "Hf5Fe4Rh", "space_group": "P4/mmm", "property": "magnetocrystalline anisotropy and orbital moments", "method": {"name": "r²SCAN with spin–orbit coupling, in the projected form, by second variation, summed by tetrahedra", "program": "dft", "known_error": "On 20 ferromagnetic metals in our tests, given their measured structures and orders, it had the measured easy direction for 16 and the anisotropy constant within a factor of two for 10, but another order can reverse its sign. r²SCAN has no unique form for spins that can tilt. On 60 random magnets with small cells, in the DFT code but with smearing, older PAW data and coarser k-meshes, the spin–orbit part in its multicollinear form, which we trust less, differed from the projected form's by a median of 21%, and had the other sign for 6. In the projected form, second variation came within 10% of self-consistent runs for 56 of the 58 of those that had both."}, "notes": ["With so heavy an element, second variation can be a third off a self-consistent result.", "The anisotropy is for 0 K, and includes the dipolar energy. We haven't tested the orbital moments against measurements.", "The remaining notes are on the crystal's structure and ground state.", "r²SCAN puts the magnetic metals Cr, Fe and Co too low in energy beside many of their compounds, so one that has been made can seem unstable, most of all where that element is among its competing phases.", "r²SCAN can give a metal moments that are too large, or that the real one lacks, and can choose the wrong order."], "structure": {"cell": {"a": 3.18, "c": 15.674}, "sites": [["Hf", "1a", 0, 0, 0], ["Hf", "2g", 0, 0, 0.1969], ["Hf", "2g", 0, 0, 0.3932], ["Fe", "2h", 0.5, 0.5, 0.0995], ["Fe", "2h", 0.5, 0.5, 0.2993], ["Rh", "1d", 0.5, 0.5, 0.5]], "relaxed_in": "r²SCAN", "starting_structure": "a calculated one from the Alexandria database"}, "values": {"anisotropy_constant_MJ_per_m3": 0.29, "anisotropy_energy_meV_per_magnetic_atom": 0.072, "easy_axis": "c", "direction_is_clear_of_the_k_point_error": true, "orbital_moments_μB": {"spins along c": {"Hf2": -0.004, "Hf3": -0.014, "Fe1": 0.015, "Fe2": 0.017, "Rh": 0.006}, "spins along a": {"Hf2": -0.001, "Hf3": -0.017, "Fe1": 0.007, "Fe2": 0.012, "Rh": 0.002}}}, "ground_state": {"method": "r²SCAN", "program": "dft", "energy_above_hull_meV_per_atom": 45, "magnetic_order": "antiferromagnetic"}, "notes_on_the_results": {"notes": ["In the calculated order, spins are opposed in all of the Fe1–Fe1 pairs at 3.12 Å and in all of the Fe1–Fe2 pairs at 3.13 Å. An element's sites are numbered as they come in the structure. The real crystal's pattern can be another.", "Spin–orbit coupling is added to the collinear state by second variation. In r²SCAN the spin moments within atomic spheres are Hf3 ±0.17, Fe1 ±1.24, Fe2 ±1.21, Rh ±0.06 μB.", "The easy axis is c. Spins at right angles to it, along a, cost 0.072 meV per magnetic atom more, so K = 0.291 MJ/m³, to within about 0.053 from the k-points and how they are summed.", "In meV per magnetic atom, the energy along a less that along c is made of +0.108 from spin–orbit coupling in second variation with smearing, −0.026 from removing the smearing and −0.010 from the dipolar fields between the atoms (without a sample's shape). Half the change in each element's spin–orbit energy is Hf +0.123, Fe +0.044, Rh −0.038. That splits what two elements cause together equally between them, and would add up to the first part if second order were exact.", "Orbital moments are means over a site's atoms, projected on orthogonalised (Löwdin) atomic orbitals, in second variation, and positive where parallel to the atom's spin.", "The dipolar part is summed over the spin density of the run without spin–orbit coupling. It leaves out each atom's field on itself, taking an atom to be all the points that lie nearest to it. With touching spheres as the atoms, it would be −0.009 meV per magnetic atom, in place of −0.010.", "In its projected form, r²SCAN sees the spin density only along the direction that is being tested, so a tilt of the spins away from that direction has no exchange field.", "The finest k-mesh has 1,296 points. The directions' energies are summed on it by tetrahedra, which have no smearing but converge more slowly with the k-mesh. The density, the spin and orbital moments and the elements' shares have a Gaussian smearing of 0.1 eV. The PAW data and the cutoff, of 561 eV, are the defaults of the DFT code."]}, "run_times": {"this_property": ["r²SCAN single point (20 atoms, 162 k-points, spin-polarised): 73 s on 16 vCPUs (Intel Xeon).", "NumPy and SciPy, dipolar sum over the spin density: 7 s on 16 vCPUs (Intel Xeon).", "r²SCAN single point with force-theorem magnetic anisotropy, continued from the converged state, 2 runs (20 atoms, 162 k-points, spin-polarised): 2.4 min and 10 min (1,296-point k-mesh for the non-self-consistent bands) on 16 vCPUs (Intel Xeon).", "Together these used 3.7 vCPU-hours."]}}